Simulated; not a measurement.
{"formula": "Mn3FeN", "space_group": "Cmmm", "property": "magnetic ground state among collinear orders", "method": {"name": "r²SCAN", "program": "dft", "known_error": "On metals of V to Ni other than oxides and halides in our tests, it told rightly whether a magnet has a net moment or is an antiferromagnet in 82 of 96, made strong magnets' net moments 14% too large on average, and gave moments to 13 of 22 that have no magnetic order. Its competing phases and elements may have used any of our builds. Put on one zero, their energies agreed within 0.13 meV per atom in nine of ten, but about one magnetic run in fifty ended in another state."}, "notes": ["The moments are spins alone, and a site's is that within a sphere whose radius is about 0.4 of its atom's shortest bond.", "A label such as Mn1 counts that element's sites, in the structure's order.", "Plain r²SCAN's moments in the antiferromagnetic metals that we tested were about right where the measured ones are large, but 1 to 2 μB too high where those are about 2 μB or less. Plain r²SCAN also gives moments, small or large, to many metals that have no magnetic order.", "r²SCAN's large moments on Mn made several metals' volumes over 5% too large in our tests.", "r²SCAN puts the magnetic metals Cr, Fe and Co too low in energy beside many of their compounds, so this crystal's energy above the hull may be too high."], "caution": "Some of these results are doubtful; see the notes after them.", "values": {"magnetic_order": "antiferromagnetic", "kind_of_order_is_decided_in_this_method": true, "net_moment_μB_per_formula_unit": 0.0, "site_moments_μB": {"Mn1": [3.01, -3.01], "Mn2": [3.27, -3.27], "Mn3": [2.83, -2.83], "Fe": [3.0, -3.0], "N": [0.07, -0.07]}, "list_of_orders": [{"order": "the ground state's order (spins opposed in half of the Fe–Mn2 pairs at 2.70 Å, none of the Mn2–Mn2 pairs at 2.74 Å, half of the Mn1–Mn3 pairs at 2.74 Å, none of the Mn1–Mn2 pairs at 2.77 Å, all of the bridged Mn3–Mn3 pairs at 3.88 Å and none of the Mn1–Mn2 pairs at 3.96 Å)", "energy_meV_per_magnetic_atom": -36}, {"order": "spins opposed in none of the Fe–Mn2 pairs at 2.70 Å, none of the Mn2–Mn2 pairs at 2.74 Å, 1/4 of the Mn1–Mn3 pairs at 2.74 Å, 1/4 of the Mn1–Mn2 pairs at 2.77 Å, none of the bridged Mn3–Mn3 pairs at 3.88 Å and 3/4 of the Mn1–Mn2 pairs at 3.96 Å", "energy_meV_per_magnetic_atom": -33}, {"order": "spins opposed in none of the Fe–Mn2 pairs at 2.70 Å, none of the Mn2–Mn2 pairs at 2.74 Å, half of the Mn1–Mn3 pairs at 2.74 Å, none of the Mn1–Mn2 pairs at 2.77 Å, none of the bridged Mn3–Mn3 pairs at 3.88 Å and none of the Mn1–Mn2 pairs at 3.96 Å", "energy_meV_per_magnetic_atom": -23}, {"order": "parallel spins", "energy_meV_per_magnetic_atom": 0}, {"order": "spins opposed in half of the Fe–Mn2 pairs at 2.70 Å, none of the Mn2–Mn2 pairs at 2.74 Å, half of the Mn1–Mn3 pairs at 2.74 Å, all of the Mn1–Mn2 pairs at 2.77 Å, all of the bridged Mn3–Mn3 pairs at 3.88 Å and all of the Mn1–Mn2 pairs at 3.96 Å", "energy_meV_per_magnetic_atom": 7.7}, {"order": "Fe opposed to Mn (spins opposed in all of the Fe–Mn2 pairs at 2.70 Å, none of the Mn2–Mn2 pairs at 2.74 Å, none of the Mn1–Mn3 pairs at 2.74 Å, none of the Mn1–Mn2 pairs at 2.77 Å, none of the bridged Mn3–Mn3 pairs at 3.88 Å and none of the Mn1–Mn2 pairs at 3.96 Å)", "energy_meV_per_magnetic_atom": 118}]}, "structure": {"cell": {"a": 5.632, "b": 11.141, "c": 3.851}, "sites": [["Mn", "4e", 0.25, 0.25, 0], ["Mn", "4g", 0.2383, 0, 0], ["Mn", "4j", 0, 0.3684, 0.5], ["Fe", "4j", 0, 0.1181, 0.5], ["N", "4i", 0, 0.3711, 0]], "relaxed_in": "r²SCAN", "starting_structure": "a calculated one from the Alexandria database"}, "ground_state": {"method": "r²SCAN", "program": "dft", "energy_above_hull_meV_per_atom": 83}, "notes_on_the_results": {"notes": ["By their coarse meshes of k-points, the list's energies can be several meV off.", "Spins are parallel out to 2.63 Å, and opposed in half of the Fe–Mn2 pairs at 2.69 Å and in half of the Mn1–Mn3 pairs at 2.73 Å. The spins form (001) layers 1.9 Å apart, two up and two down. The pairs that N bridges at over 140° are Mn–N–Mn at 3.85 Å (178°), all opposed; and Mn–N–Mn at 4.01 Å (180°), all parallel.", "This is the lowest state found from 63 collinear starts. The list's distances and energies, per Mn or Fe atom, are from rougher runs with fewer k-points, on the structure relaxed from parallel spins. With the two compared states relaxed and with the full k-points, this state lies 46 meV per Mn or Fe atom below parallel spins. The list leaves out further states, from −18.6 up.", "By our own fit to the orders' energies, the couplings compete. So a non-collinear order, which this search leaves out, may be lower.", "In its magnetic order, a distortion shifts atoms by up to 0.06 Å, which is averaged out in the structure that is given. Before that averaging, Mn3 has 2 N at 1.90 and 1.95 Å."]}}